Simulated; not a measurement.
{"step": "Al(CH3)2* + WOCl4* → Al(CH3)2Cl* + WOCl3*", "face": "W(110)", "about": "Part of a network of reactions for the thermal atomic layer deposition of W on itself. The slab was cut from the crystal at rev-vdW-DF2's lattice (a = 3.172 Å), and is 6.7 Å thick, with its lowest 50% of atoms held. In rev-vdW-DF2's tests of this slab with Cl, CO and an adatom, a finer k-mesh than the energies' moved an energy of adsorption by up to 0.04 eV (2.1%), a wider cell (where the site was the same) by 0.010 eV (0.5%), and more held layers by 0.02 eV (0.8%), where the percentages are of those energies' mean size.", "method": "Plane-wave PAW DFT in our DFT code. rev-vdW-DF2 made the structures and vibrations, from starts that learned potentials proposed, and r²SCAN+rVV10, optB88-vdW and RPBE are single points on those structures. optB88-vdW is close kin to rev-vdW-DF2, so their agreement shows little, and RPBE has no dispersion, so it binds large fragments too weakly. A star marks what is adsorbed. Each fragment is alone in its cell on a clean face, where a film that grows is crowded and rough. Energies are electronic, with no zero-point energy unless they say so. The slab is W64, with its lowest 32 atoms held, in a cell of 1.14 nm² by 25 Å, with a dipole correction. Its k-mesh is 3×3 for structures and 3×3 for energies, which are extrapolated from a Gaussian smearing of 0.2 eV. Each energy had a search for lower electronic states. rev-vdW-DF2's also tested for a magnet, and the other methods have spin only where it found one. Wavenumbers are with the slab held still, so by the reduced mass the stretch of a bond to one of its atoms is too low, by up to about half where that atom is much the lighter. Reactants and products are each at their lowest found, and apart, from runs that aren't among those timed here. For a metal complex that any cycle doses, a whole silane, H2, O2, O3 and N2O, that is only among the forms in which it lands from the gas. Atoms count as bonded within 1.22 times the sum of their covalent radii plus 0.1 Å, and hollows of different stacking aren't told apart.", "search": "The learned potential PET-MAD began 36 scans and 80 guesses with the bonds half made, and refined the lowest. Another learned potential climbed from 32 copies of the lowest tops. DFT tried 1 of the lowest paths, and a lower one may exist. Moves between sites and conformers are taken to be faster than the step. One calculator jumped between all these structures, which is the likely cause of any warning on its trajectory's energy.", "known_errors": ["Against 15 barriers of small molecules on Ru, Rh, Ir and NiAl, derived from measurements (three are those of functionals that match molecular beams, one of them RPBE), the mean absolute error was 0.41 eV (46% of the mean size) in rev-vdW-DF2, 0.50 (55%) in r²SCAN+rVV10, 0.35 (39%) in optB88-vdW and 0.16 (18%) in RPBE. On average rev-vdW-DF2 put the 7 from the gas 0.56 eV (77%) too low, the 5 splittings on the surface 0.29 eV (31%) too low and the 3 recombinations 0.28 eV (22%) too high. In rev-vdW-DF2, 29 differences between them of over 0.2 eV (0.87 on average) were 58% off, and 86% had the right sign. So rev-vdW-DF2 missed our pass mark (0.2 eV and 25%, with differences under 50% off and 85% right in sign). RPBE met it. Trends between faces are barely tested. No measured case had a halogen, a precursor or a large ligand, or was on Mo or a silicide.", "In all 26 whole reactions that were checked against tabulated enthalpies (of metal halides, carbonyls and RuO₄), all four methods put the way from the gaseous precursor to the film too far uphill, by a mean 1.6 to 1.9 eV a molecule (47% to 57% of the mean size). Their spread doesn't show this error, and how it's shared among the steps is unknown.", "A random 162 steps were searched again on PET-MAD alone, about three times as hard and from another seed. In rev-vdW-DF2 its top was over 0.1 eV lower (about 14% of a typical barrier) in 24, and that much higher in 11. Only 10 of the lower ones were converged saddles that lead to the products, and those were at most 0.5 eV lower.", "As a test of the program alone, VASP made r²SCAN+rVV10 single points on the same structures for 1099 steps of smaller fragments without spin. Its barriers differed from our DFT code's by a mean 0.004 eV (0.6% of their mean size), and by at most 0.03."], "outcome": "The top is a saddle that was converged on DFT's forces, with a negative curvature along its mode. DFT relaxations from its two sides gave the structures before and after it. Those could stop at 0.05 eV/Å, so either may be a shelf and no true minimum. It's the highest point of a path of several stages, not all of which DFT followed.", "top_above_the_reactants_eV": {"rev-vdW-DF2": -0.01, "r²SCAN+rVV10": -0.03, "optB88-vdW": -0.14, "RPBE": 0.47, "range": "0.61 eV, 375% of their mean size (0.13 eV without RPBE)"}, "reaction_energy_eV": {"rev-vdW-DF2": -0.88, "r²SCAN+rVV10": -0.87, "optB88-vdW": -0.96, "RPBE": -1.1, "range": "0.23 eV, 24% of their mean size (0.09 eV without RPBE)", "signs": "agree"}, "rates": {"about": "By transition-state theory, at kT/h over the highest in free energy of the top and the two sides, with no tunnelling, diffusion or count of equivalent paths. Where two fragments meet, a constant is per site, and is to be multiplied by both coverages. The adsorbate's atoms vibrate harmonically on a rigid slab, with imaginary modes and those under 50 cm⁻¹ raised to that, which understates the entropy of what is loosely bound.", "°C": [200, 300, 400], "forward": {"rev-vdW-DF2_zero_point_change_to_the_top_eV": -0.02, "rev-vdW-DF2_prefactor_over_the_top_at_300_°C_per_s": "2.1e+11", "log10_rate_constant_per_s": {"rev-vdW-DF2": [11.7, 11.6, 11.5], "r²SCAN+rVV10": [11.9, 11.8, 11.7], "optB88-vdW": [13.0, 12.7, 12.4], "RPBE": [6.5, 7.3, 7.9], "range": [6.5, 5.4, 4.5], "range_without_RPBE": [1.3, 1.1, 0.9]}}, "backward": {"rev-vdW-DF2_zero_point_change_to_the_top_eV": -0.02, "rev-vdW-DF2_prefactor_over_the_top_at_300_°C_per_s": "3.9e+11", "log10_rate_constant_per_s": {"rev-vdW-DF2": [2.6, 4.1, 5.2], "r²SCAN+rVV10": [2.9, 4.4, 5.5], "optB88-vdW": [3.0, 4.5, 5.5], "RPBE": [-4.9, -2.0, 0.0], "range": [7.9, 6.5, 5.5], "range_without_RPBE": [0.4, 0.4, 0.3]}}}, "in_rev-vdW-DF2": {"apart": {"Al(CH3)2*": "Al to 4 W; C to 1 W", "WOCl4*": "W to 4 W; Cl to 1 W (×3); O to 3 W", "Al(CH3)2Cl*": "Al to 3 W; C to 1 W; Cl to 1 W", "WOCl3*": "W to 4 W; Cl to 1 W (×2); O to 1 W"}, "along_the_path": {"before": {"eV_against_the_top_on_the_structures_mesh": -0.08, "parting_W10–Cl14_Å": 2.67, "forming_Al1–Cl14_Å": 2.32, "bonded": "W to 3 W; Cl to 1 W (×3); O to 2 W"}, "top": {"eV_against_the_top_on_the_structures_mesh": 0.0, "parting_W10–Cl14_Å": 3.19, "forming_Al1–Cl14_Å": 2.22, "bonded": "Al to 2 W; C to 1 W; W to 3 W; Cl to 1 W (×3); O to 2 W"}, "after": {"eV_against_the_top_on_the_structures_mesh": -0.05, "parting_W10–Cl14_Å": 3.9, "forming_Al1–Cl14_Å": 2.18, "bonded": "Al to 3 W; C to 1 W (×2); H to 1 W; W to 3 W; Cl to 1 W (×3); O to 2 W"}}, "at_the_top": {"bonds_to_the_slab_Å": {"Al1–W(s)": [3.04, 3.23], "C6–W(s)": [2.56], "W10–W(s)": [2.55, 2.58, 3.04], "Cl11–W(s)": [2.59], "Cl12–W(s)": [2.49], "Cl13–W(s)": [2.56], "O15–W(s)": [2.1, 2.2]}, "own_bonds_Å": {"Al1–C2": 1.99, "Al1–C6": 2.0, "W10–Cl11": 2.46, "W10–Cl12": 2.4, "W10–Cl13": 2.46, "Al1–Cl14": 2.22, "Al1–O15": 1.83, "W10–O15": 2.12}, "bader_charge_e": -1.86, "bader_charges_e": {"Al1": 2.36, "C2": -0.74, "C6": -0.81, "W10": 1.07, "Cl11": -0.57, "Cl12": -0.54, "Cl13": -0.57, "Cl14": -0.78, "O15": -1.35}, "work_function_eV": {"clean": 5.02, "with_it": 4.96}, "d_band_centre_of_the_bonded_atoms_when_clean_eV": 0.0, "largest_move_of_a_slab_atom_Å": 0.15, "wavenumbers_cm-1": "23i 39 63 66 82 92 106 118 131 141 149 159 165 177 180 197 208 232 238 250 256 264 296 335 372 461 486 531 570 625 629 657 663 1200 1244 1287 1299 1368 1396 2581 2669 2879 2912 3001 3006", "structure_Å": "Al1 0.00 0.00 2.71; C2 -1.26 1.52 2.91; H3 -1.95 1.19 3.71; H4 -0.72 2.42 3.26; H5 -1.99 1.92 2.15; C6 -0.85 -1.80 2.59; H7 -1.55 -2.36 1.92; H8 -0.14 -2.54 2.98; H9 -1.56 -1.54 3.41; W10 3.34 -0.81 2.11; Cl11 5.68 -1.47 2.53; Cl12 3.89 1.47 2.57; Cl13 2.76 -3.16 2.59; Cl14 1.31 -0.23 4.49; O15 1.47 0.07 1.63; W(s) -0.77 -1.33 0.08; W(s) 1.14 1.40 0.03; W(s) 2.05 -1.23 -0.05; W(s) 4.88 -1.24 0.08; W(s) 3.98 1.37 0.09; W(s) 2.99 -3.82 0.12"}}, "notes": ["In r²SCAN+rVV10, optB88-vdW the top lies below the reactants or the products, so the barrier is only the rise to the higher of those."], "run_times": ["a search for a fragment's poses with the learned potential PET-MAD (73 atoms): 382 s on 16 vCPUs (AMD EPYC).", "a search for a step's saddles with the learned potential PET-MAD (79 atoms): 3,379 s on 16 vCPUs (Intel Xeon).", "rev-vdW-DF2 search for a saddle and its ends in our DFT code, with the learned potential PET-MAD choosing the steps (79 atoms): 1,817 s on 16 vCPUs (Intel Xeon).", "rev-vdW-DF2 relaxation of a slab in our DFT code (64 atoms): 78 s on 16 vCPUs (Intel Xeon).", "rev-vdW-DF2 single point on a slab in our DFT code, with a search for lower electronic states, 3 runs (64 to 79 atoms): 122 to 374 s each on 16 vCPUs (AMD EPYC, Intel Xeon).", "r²SCAN+rVV10 single point on a slab in our DFT code, with a search for lower electronic states, 2 runs (64 to 79 atoms): 151 to 488 s each on 16 vCPUs (AMD EPYC).", "optB88-vdW single point on a slab in our DFT code, with a search for lower electronic states, 2 runs (64 to 79 atoms): 45 to 110 s each on 16 vCPUs (AMD EPYC, Intel Xeon).", "RPBE single point on a slab in our DFT code, with a search for lower electronic states, 2 runs (64 to 79 atoms): 29 to 71 s each on 16 vCPUs (AMD EPYC, Intel Xeon).", "searches for saddles and their ends with a learned potential, and not DFT (79 atoms): 22 s on one shared H100.", "rev-vdW-DF2 force constants of an adsorbate by finite differences in our DFT code, 3 runs (79 atoms): 1,125 to 1,662 s each on 16 vCPUs (Intel Xeon)."]}